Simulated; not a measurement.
{"formula": "La2O3", "space_group": "P-3m1", "property": "surface energy and band edges", "of": {"face": "(0 0 0 1)", "termination": "O, with La at 0.66 Å beneath it as cut"}, "method": {"name": "r²SCAN on a slab, with HSE06 for the band edges that are marked so", "program": "dft", "known_error": "In our tests on ten faces, ionisation energies were on average 0.4 eV off in HSE06 and 0.8 in r²SCAN, and up to 1.1 and 1.7 too low (MgO), and seven faces' affinities 0.3 and 0.4 eV off on average, and up to 0.9 and 1.2; the surface energy is untested."}, "notes": ["The cut breaks 14.9 La–O (2.45 Å) bonds per nm², for the two new faces together.", "The slab is bare and stoichiometric. A learned potential (PET-OMat) chose its cut and starting positions, from which r²SCAN relaxed it, with its middle held. A reconstruction may have been missed.", "The remaining notes are on the crystal's structure and ground state.", "The gap in r²SCAN is typically 20 to 30% too narrow, by our tests."], "caution": "The crystal's structure or ground state is in some doubt; see the notes after the results.", "structure": {"cell": {"a": 3.935, "c": 6.126}, "sites": [["La", "2d", "1/3", "2/3", 0.2461], ["O", "1a", 0, 0, 0], ["O", "2d", "1/3", "2/3", 0.6461]], "relaxed_in": "r²SCAN", "starting_structure": "a calculated one from the Alexandria database", "slab": {"atoms": 20, "thickness_A": 24.5, "surface_cell": {"a": 3.94, "b": 3.94, "gamma": 60.0}}}, "values": {"surface_energy_J_per_m2": 0.8, "ionisation_energy_eV": 5.64, "electron_affinity_eV": 1.42, "ionisation_energy_hse06_eV": 6.31, "electron_affinity_hse06_eV": 1.02, "gap_at_face_eV": 4.23, "tensile_surface_stress_averaged_over_directions_N_per_m": 3.1, "outer_atoms_move_out_from_slab_middle_A": {"O": -0.05}}, "measured": ["Measured on La2O3 (P-3m1): electron affinity 1.9 eV."], "ground_state": {"method": "r²SCAN", "program": "dft", "energy_above_hull_meV_per_atom": 0, "magnetic_order": "none"}, "notes_on_the_results": {"notes": ["The remaining notes are on the crystal's structure and ground state.", "The crystal's relaxation moved far from the starting structure.", "The crystal's relaxation began in space group C2/m with 15 atoms in the primitive cell, and ended within 0.03 Å of the higher symmetry of space group P-3m1."]}, "run_times": {"this_property": ["The learned potential PET-OMat, first guess at the structure, which DFT may not use (5 atoms): 12 s on 4 vCPUs (AMD EPYC).", "The learned potential PET-OMat, screening and relaxations of candidate slabs, 3 runs (at most 128 atoms): from 25 s (1 face) to 2.7 min (12 faces) on 16 vCPUs (AMD EPYC), summing to 4.3 min.", "r²SCAN relaxation in a fixed cell, 5 runs (cell with vacuum): from 6 s (20 atoms, 25 k-points, 2 steps) to 63 s (70 atoms, 10 k-points, 8 steps) on 16 vCPUs (AMD EPYC), summing to 2.4 min.", "r²SCAN relaxation in a fixed cell (15 atoms, 25 k-points, cell with vacuum, 4 steps): 14 s on 4 vCPUs (AMD EPYC).", "r²SCAN single point, 9 runs: from 6 s (5 atoms, 144 k-points) to 38 s (50 atoms, 4 k-points, cell with vacuum) on 4 vCPUs (AMD EPYC), summing to 2.6 min.", "r²SCAN single point, 3 runs (cell with vacuum): from 17 s (35 atoms, 18 k-points) to 30 s (70 atoms, 12 k-points) on 16 vCPUs (AMD EPYC), summing to 76 s.", "r²SCAN single point with band energies, 3 runs (cell with vacuum): from 9 s (20 atoms, 36 k-points, bands at 16 k-points) to 71 s (70 atoms, 12 k-points, bands at 21 k-points) on 16 vCPUs (AMD EPYC), summing to 2.0 min.", "r²SCAN single point with band energies, 2 runs (5 atoms, bands at 1 k-point): 4 s (75 k-points) and 4 s (108 k-points) on 4 vCPUs (AMD EPYC).", "HSE06 single point with band energies (5 atoms, 75 k-points, bands at 5 k-points): 8 s on 16 vCPUs (AMD EPYC).", "HSE06 single point, 3 runs (cell with vacuum): from 12 s (15 atoms, 16 k-points) to 50 s (50 atoms, 4 k-points) on 16 vCPUs (AMD EPYC), summing to 92 s.", "Together these used 3.3 vCPU-hours.", "These runs were for 3 cuts of its faces together."]}}